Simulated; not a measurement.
{"material": "monolayer MoS₂ on Sc(10-10)", "family": "contacts to monolayer semiconductors", "design": {"channel": "MoS2", "contact": "Sc", "face": "(10-10)"}, "system": "monolayer MoS₂ on Sc(10-10)", "channel": "MoS₂", "contact": "Sc", "contact_structure": "hcp", "contact_face": "(10-10)", "method": "One unstrained sheet on a slab of the contact, relaxed in r²SCAN+rVV10 by our DFT code, with 0.1 eV of Gaussian smearing, from a structure that the learned potential PET-MAD had chosen and relaxed. The free sheet's HSE06 band edges, with spin–orbit shifts from r²SCAN in VASP, are placed by the electrostatic potential at the sheet's innermost atoms. The values are the cells' weighted mean.", "check_against_measurements": {"summary": "Against published spectra of 18 monolayers on clean conductors (such as those of Bruix et al.), hole barriers were 0.20 eV off (root mean square, and 0.64 at worst), and the change from one channel to another 0.13 eV off, while three monolayer transistors' electron barriers (Xing et al. and Liu et al.) were 0.16 to 0.63 eV under the calculated ones. The change from one contact to another is much less sure: in those spectra it was 0.23 eV off, no better than predicting no change (0.20), and in devices, mostly of thicker flakes that were calculated as one sheet, it was 0.34 eV off against 0.42, a gain that rests on one laboratory's series, with only 5 of 14 large calculated changes measured at half their size or more. One more measured contact gave no result, as its relaxation didn't settle. A later comparison, with one spectrum each of MoSSe, WSSe, PtTe₂, phosphorene, arsenene and PbI₂ (such as that of Sakano et al.), was worse: their hole barriers were 0.38 eV off (0.73 for phosphorene), and a change of channel 0.41 eV, against 0.73 for predicting none. Beyond those, only the dichalcogenides of Mo and W, PtSe₂, InSe and GaSe were compared. The other properties, the metallic compounds and most of the other contacts weren't.", "properties": {"electron barrier": {"bar": "missed, with an error of 0.23 eV in a change of contact in spectra, against 0.20 for predicting no change, though it met the bar in devices and, over all the spectra, for a change of channel", "least_change_taken_as_resolved": "0.45 eV"}, "hole barrier": {"bar": "missed, with an error of 0.23 eV in a change of contact in spectra, against 0.20 for predicting no change, though it met the bar in devices and, over all the spectra, for a change of channel", "least_change_taken_as_resolved": "0.45 eV"}}, "failed": {"a barrier's change between two contacts, against spectra": "an error in a change of 0.23 eV, against a bar of 0.40 and 0.20 for predicting no change, though it beat that against devices"}}, "limits": "This is an ideal, clean and static contact to an undoped sheet, unlike a metal that is evaporated straight onto one. The free sheet's edges are moved rigidly, which leaves out the contact's screening of the gap and the mixing of their states. Barriers read from transistors can be far lower. Only Fe, Co and Ni have spin, and no charge density wave is looked for. The sheet can shift one thin slab's work function by up to about 0.3 eV.", "notes": ["a spacing that is marked as unreliable counted the atoms within 0.9 Å of the sheet's lowest, and the one beside it is of its whole lowest plane"], "caution": "Some of these results are doubtful; see the notes after them.", "definitions": "The electron barrier is the sheet's conduction edge less the Fermi level, and the hole barrier the Fermi level less its valence edge. The spacing is between the two facing planes of atoms. The work of separation parts the two without letting either relax.", "free_sheet": {"lattice_A": [3.172, 3.172], "ionisation_energy_eV": 6.305, "electron_affinity_eV": 4.228}, "values": {"electron_barrier_eV": 0.858, "hole_barrier_eV": 1.22, "work_function_of_slab_underside_eV": 3.695, "vacuum_level_change_on_adding_sheet_eV": 1.295, "rigid_work_of_separation_J_per_m2": 3.316, "spacing_between_outer_planes_A": 1.751}, "cells": [{"contact_thickness": "6 planes", "contact_strains": [0.02, -0.0043], "area_A2": 87.15, "weight": 0.5, "values": {"electron_barrier_eV": 0.853, "hole_barrier_eV": 1.224, "work_function_of_slab_underside_eV": 3.693, "vacuum_level_change_on_adding_sheet_eV": 1.293, "rigid_work_of_separation_J_per_m2": 3.317, "spacing_between_outer_planes_A": 1.75}, "largest_force_eV_per_A": 0.036, "structure_from_learned_potential": {"cell_A": [[-1.586, 8.242, 0.0], [-9.517, -5.495, 0.0], [0.0, 0.0, 25.754]], "symbols": ["Mo", "S", "S", "Mo", "S", "S", "Mo", "S", "S", "Mo", "S", "S", "Mo", "S", "S", "Mo", "S", "S", "Mo", "S", "S", "Mo", "S", "S", "Mo", "S", "S", "Mo", "S", "S", "Sc", "Sc", "Sc", "Sc", "Sc", "Sc", "Sc", "Sc", "Sc", "Sc", "Sc", "Sc", "Sc", "Sc", "Sc", "Sc", "Sc", "Sc", "Sc", "Sc", "Sc", "Sc", "Sc", "Sc", "Sc", "Sc", "Sc", "Sc", "Sc", "Sc"], "positions_A": [[-12.607, -2.861, 16.969], [-12.676, -1.042, 18.527], [-12.528, -1.014, 15.267], [-14.238, -0.085, 16.958], [-14.259, 1.713, 18.564], [-14.217, 1.776, 15.307], [-9.435, -2.751, 17.237], [-9.494, -0.929, 18.754], [-9.446, -1.078, 15.529], [-11.03, -0.119, 17.1], [-11.111, 1.718, 18.714], [-10.965, 1.736, 15.639], [-12.644, 2.63, 17.093], [-12.688, 4.485, 18.646], [-12.391, 4.455, 15.55], [-7.948, -0.024, 17.133], [-7.832, 1.806, 18.731], [-7.965, 1.927, 15.598], [-9.467, 2.696, 17.264], [-9.457, 4.562, 18.732], [-9.399, 4.59, 14.087], [-4.676, -0.03, 17.013], [-4.674, 1.786, 18.557], [-4.76, 1.796, 15.316], [-6.318, 2.739, 17.085], [-6.279, 4.57, 18.613], [-6.488, 4.561, 15.5], [-7.946, 5.491, 17.158], [-7.856, 7.336, 18.645], [-7.966, 7.365, 15.572], [-0.079, 0.23, 13.52], [-2.711, 2.334, 13.618], [-6.079, -1.966, 13.403], [-4.957, 4.569, 13.565], [-8.383, 0.352, 13.706], [-2.048, 5.332, 12.728], [-3.037, -0.783, 12.612], [-7.98, 3.312, 12.541], [-5.472, 1.313, 12.696], [-9.166, -2.352, 12.489], [-9.834, 1.648, 10.781], [-1.269, 1.099, 10.781], [-6.345, 5.495, 10.781], [-3.807, 3.297, 10.781], [-7.296, -0.55, 10.781], [-10.31, -1.374, 9.762], [-3.331, 6.319, 9.762], [-6.82, 2.473, 9.762], [-4.283, 0.275, 9.762], [-7.772, -3.572, 9.762], [-8.565, 0.55, 8.03], [-11.103, 2.747, 8.03], [-5.076, 4.396, 8.03], [-2.538, 2.198, 8.03], [-6.027, -1.648, 8.03], [-9.041, -2.473, 7.0], [-2.062, 5.22, 7.0], [-5.552, 1.374, 7.0], [-3.014, -0.824, 7.0], [-8.089, 3.572, 7.0]]}, "structure_after_dft": {"cell_A": [[-1.586, 8.242, 0.0], [-9.517, -5.495, 0.0], [0.0, 0.0, 25.754]], "symbols": ["Mo", "S", "S", "Mo", "S", "S", "Mo", "S", "S", "Mo", "S", "S", "Mo", "S", "S", "Mo", "S", "S", "Mo", "S", "S", "Mo", "S", "S", "Mo", "S", "S", "Mo", "S", "S", "Sc", "Sc", "Sc", "Sc", "Sc", "Sc", "Sc", "Sc", "Sc", "Sc", "Sc", "Sc", "Sc", "Sc", "Sc", "Sc", "Sc", "Sc", "Sc", "Sc", "Sc", "Sc", "Sc", "Sc", "Sc", "Sc", "Sc", "Sc", "Sc", "Sc"], "positions_A": [[-12.544, -2.86, 16.901], [-12.645, -1.084, 18.492], [-12.392, -1.004, 15.161], [-14.216, -0.124, 16.978], [-14.21, 1.674, 18.56], [-14.19, 1.713, 15.325], [-9.278, -2.76, 17.239], [-9.451, -0.98, 18.768], [-9.35, -1.081, 15.565], [-10.971, -0.148, 17.106], [-11.074, 1.676, 18.713], [-10.907, 1.707, 15.646], [-12.606, 2.567, 17.081], [-12.623, 4.473, 18.573], [-12.306, 4.432, 15.541], [-7.877, -0.017, 17.184], [-7.775, 1.802, 18.753], [-7.925, 1.912, 15.631], [-9.438, 2.682, 17.309], [-9.412, 4.513, 18.817], [-9.36, 4.556, 14.048], [-4.635, -0.07, 17.03], [-4.589, 1.783, 18.519], [-4.7, 1.704, 15.199], [-6.26, 2.713, 17.101], [-6.273, 4.563, 18.601], [-6.489, 4.555, 15.537], [-8.005, 5.499, 17.177], [-7.798, 7.323, 18.675], [-7.939, 7.359, 15.582], [-0.058, 0.189, 13.535], [-2.641, 2.343, 13.636], [-6.081, -1.94, 13.405], [-4.942, 4.557, 13.632], [-8.439, 0.384, 13.66], [-2.063, 5.3, 12.691], [-3.036, -0.775, 12.605], [-7.975, 3.311, 12.493], [-5.453, 1.341, 12.708], [-9.136, -2.383, 12.461], [-9.834, 1.648, 10.778], [-1.269, 1.099, 10.778], [-6.345, 5.495, 10.778], [-3.807, 3.297, 10.778], [-7.296, -0.55, 10.778], [-10.31, -1.374, 9.758], [-3.331, 6.319, 9.758], [-6.82, 2.473, 9.758], [-4.283, 0.275, 9.758], [-7.772, -3.572, 9.758], [-8.565, 0.55, 8.014], [-11.103, 2.747, 8.014], [-5.076, 4.396, 8.014], [-2.538, 2.198, 8.014], [-6.027, -1.648, 8.014], [-9.041, -2.473, 7.04], [-2.062, 5.22, 7.04], [-5.552, 1.374, 7.04], [-3.014, -0.824, 7.04], [-8.089, 3.572, 7.04]]}}, {"contact_thickness": "8 planes", "contact_strains": [0.02, -0.0043], "area_A2": 87.15, "weight": 0.5, "values": {"electron_barrier_eV": 0.862, "hole_barrier_eV": 1.215, "work_function_of_slab_underside_eV": 3.697, "vacuum_level_change_on_adding_sheet_eV": 1.296, "rigid_work_of_separation_J_per_m2": 3.314, "spacing_between_outer_planes_A": 1.751}, "largest_force_eV_per_A": 0.039, "structure_from_learned_potential": {"cell_A": [[-1.586, 8.242, 0.0], [-9.517, -5.495, 0.0], [0.0, 0.0, 28.626]], "symbols": ["Mo", "S", "S", "Mo", "S", "S", "Mo", "S", "S", "Mo", "S", "S", "Mo", "S", "S", "Mo", "S", "S", "Mo", "S", "S", "Mo", "S", "S", "Mo", "S", "S", "Mo", "S", "S", "Sc", "Sc", "Sc", "Sc", "Sc", "Sc", "Sc", "Sc", "Sc", "Sc", "Sc", "Sc", "Sc", "Sc", "Sc", "Sc", "Sc", "Sc", "Sc", "Sc", "Sc", "Sc", "Sc", "Sc", "Sc", "Sc", "Sc", "Sc", "Sc", "Sc", "Sc", "Sc", "Sc", "Sc", "Sc", "Sc", "Sc", "Sc", "Sc", "Sc"], "positions_A": [[-12.604, -2.842, 19.84], [-12.671, -1.025, 21.4], [-12.524, -0.998, 18.136], [-14.229, -0.067, 19.827], [-14.253, 1.73, 21.434], [-14.21, 1.796, 18.182], [-9.432, -2.735, 20.11], [-9.49, -0.911, 21.626], [-9.442, -1.061, 18.406], [-11.028, -0.102, 19.972], [-11.106, 1.735, 21.588], [-10.958, 1.756, 18.514], [-12.637, 2.649, 19.965], [-12.685, 4.502, 21.519], [-12.388, 4.473, 18.424], [-7.938, -0.007, 20.005], [-7.824, 1.822, 21.604], [-7.961, 1.939, 18.471], [-9.461, 2.711, 20.138], [-9.451, 4.579, 21.604], [-9.398, 4.592, 16.98], [-4.674, -0.011, 19.883], [-4.67, 1.803, 21.428], [-4.756, 1.814, 18.187], [-6.313, 2.754, 19.955], [-6.275, 4.589, 21.479], [-6.479, 4.579, 18.369], [-7.944, 5.51, 20.024], [-7.849, 7.35, 21.516], [-7.961, 7.384, 18.438], [-0.074, 0.23, 16.38], [-2.708, 2.336, 16.486], [-6.081, -1.963, 16.275], [-4.955, 4.568, 16.425], [-8.387, 0.364, 16.575], [-2.044, 5.326, 15.578], [-3.035, -0.778, 15.476], [-7.993, 3.327, 15.412], [-5.481, 1.322, 15.554], [-9.156, -2.354, 15.37], [-9.834, 1.648, 13.663], [-1.269, 1.099, 13.663], [-6.345, 5.495, 13.663], [-3.807, 3.297, 13.663], [-7.296, -0.55, 13.663], [-10.31, -1.374, 12.681], [-3.331, 6.319, 12.681], [-6.82, 2.473, 12.681], [-4.283, 0.275, 12.681], [-7.772, -3.572, 12.681], [-8.565, 0.55, 10.76], [-11.103, 2.747, 10.76], [-5.076, 4.396, 10.76], [-2.538, 2.198, 10.76], [-6.027, -1.648, 10.76], [-9.041, -2.473, 9.76], [-2.062, 5.22, 9.76], [-5.552, 1.374, 9.76], [-3.014, -0.824, 9.76], [-8.089, 3.572, 9.76], [-7.296, -0.55, 8.031], [-9.834, 1.648, 8.031], [-3.807, 3.297, 8.031], [-1.269, 1.099, 8.031], [-6.345, 5.495, 8.031], [-7.772, -3.572, 7.0], [-10.31, -1.374, 7.0], [-4.283, 0.275, 7.0], [-3.331, 6.319, 7.0], [-6.82, 2.473, 7.0]]}, "structure_after_dft": {"cell_A": [[-1.586, 8.242, 0.0], [-9.517, -5.495, 0.0], [0.0, 0.0, 28.626]], "symbols": ["Mo", "S", "S", "Mo", "S", "S", "Mo", "S", "S", "Mo", "S", "S", "Mo", "S", "S", "Mo", "S", "S", "Mo", "S", "S", "Mo", "S", "S", "Mo", "S", "S", "Mo", "S", "S", "Sc", "Sc", "Sc", "Sc", "Sc", "Sc", "Sc", "Sc", "Sc", "Sc", "Sc", "Sc", "Sc", "Sc", "Sc", "Sc", "Sc", "Sc", "Sc", "Sc", "Sc", "Sc", "Sc", "Sc", "Sc", "Sc", "Sc", "Sc", "Sc", "Sc", "Sc", "Sc", "Sc", "Sc", "Sc", "Sc", "Sc", "Sc", "Sc", "Sc"], "positions_A": [[-12.544, -2.838, 19.758], [-12.648, -1.067, 21.354], [-12.373, -0.985, 18.004], [-14.219, -0.104, 19.847], [-14.209, 1.697, 21.426], [-14.185, 1.732, 18.2], [-9.274, -2.733, 20.106], [-9.451, -0.959, 21.636], [-9.349, -1.057, 18.431], [-10.97, -0.126, 19.974], [-11.076, 1.695, 21.586], [-10.9, 1.728, 18.519], [-12.601, 2.59, 19.948], [-12.625, 4.498, 21.435], [-12.306, 4.454, 18.407], [-7.875, 0.002, 20.05], [-7.767, 1.819, 21.623], [-7.926, 1.93, 18.502], [-9.436, 2.695, 20.186], [-9.414, 4.533, 21.685], [-9.367, 4.555, 16.976], [-4.634, -0.048, 19.892], [-4.587, 1.804, 21.38], [-4.701, 1.723, 18.043], [-6.259, 2.734, 19.965], [-6.285, 4.586, 21.459], [-6.486, 4.578, 18.4], [-8.021, 5.52, 20.031], [-7.795, 7.338, 21.535], [-7.94, 7.388, 18.441], [-0.055, 0.188, 16.397], [-2.637, 2.344, 16.497], [-6.083, -1.95, 16.289], [-4.941, 4.538, 16.5], [-8.443, 0.399, 16.522], [-2.05, 5.288, 15.534], [-3.042, -0.776, 15.469], [-8.023, 3.342, 15.354], [-5.466, 1.359, 15.556], [-9.106, -2.4, 15.334], [-9.834, 1.648, 13.655], [-1.269, 1.099, 13.655], [-6.345, 5.495, 13.655], [-3.807, 3.297, 13.655], [-7.296, -0.55, 13.655], [-10.31, -1.374, 12.68], [-3.331, 6.319, 12.68], [-6.82, 2.473, 12.68], [-4.283, 0.275, 12.68], [-7.772, -3.572, 12.68], [-8.565, 0.55, 10.758], [-11.103, 2.747, 10.758], [-5.076, 4.396, 10.758], [-2.538, 2.198, 10.758], [-6.027, -1.648, 10.758], [-9.041, -2.473, 9.758], [-2.062, 5.22, 9.758], [-5.552, 1.374, 9.758], [-3.014, -0.824, 9.758], [-8.089, 3.572, 9.758], [-7.296, -0.55, 8.023], [-9.834, 1.648, 8.023], [-3.807, 3.297, 8.023], [-1.269, 1.099, 8.023], [-6.345, 5.495, 8.023], [-7.772, -3.572, 7.038], [-10.31, -1.374, 7.038], [-4.283, 0.275, 7.038], [-3.331, 6.319, 7.038], [-6.82, 2.473, 7.038]]}}], "notes_on_the_results": {"notes": ["in the first cell, the atoms of the sheet's lowest plane differ in height by 1.6 Å, so the barriers are means over unlike places", "in the second cell, the atoms of the sheet's lowest plane differ in height by 1.5 Å, so the barriers are means over unlike places", "a bond in the sheet has changed by over 10%, so the barriers only say where the free sheet's edges would lie"]}, "run_times": ["starting structure from the learned potential PET-MAD, 2 runs (60 to 70 atoms): 51 to 54 s each on 16 vCPUs (Intel Xeon).", "r²SCAN+rVV10 relaxation in our DFT code, 2 runs (60 to 70 atoms): 262 to 758 s each on 16 vCPUs (AMD EPYC, Intel Xeon).", "r²SCAN+rVV10 single point in our DFT code (60 atoms): 168 s on 16 vCPUs (AMD EPYC).", "r²SCAN+rVV10 single points on the whole and its two parts in our DFT code, 2 runs (60 to 70 atoms): 98 to 164 s each on 16 vCPUs (AMD EPYC).", "r²SCAN+rVV10 single point in our DFT code (70 atoms): 86 s on 60 vCPUs (AMD EPYC)."]}